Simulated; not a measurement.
{"material": "ScRh on H-terminated diamond(111)", "family": "contacts to diamond", "design": {"semiconductor": "diamond", "face": "(111)", "contact": "ScRh", "termination": "H"}, "name": "ScRh on H-terminated diamond(111)", "semiconductor": "diamond", "semiconductor_face": "(111)", "contact": "ScRh", "contact_structure": "relaxed from COD 2310892", "contact_space_group": "Pm-3m", "spin": "none, so any magnetic order is left out", "terminating_element": "H", "segregated_element": null, "method": "Periodic cells of alternating semiconductor and contact, each with two interfaces and its own orientation of the contact, which takes the strain. The learned potential PET-MAD chose each cell's endings and arrangement. Our DFT code then relaxed all but the semiconductor's middle in r²SCAN (PAW, 480 eV). A barrier joins r²SCAN's Fermi level to the bulk's HSE06 band edges through the electrostatic potential in that middle, with spin–orbit coupling in the valence edge. It and the interface energy are means of the cell's two interfaces. The interface energy is against the bulk semiconductor and the strained contact, whose strain energy is the learned potential's, at the chemical potentials given, which are in the middle of any range that is left free, and against the pure element for any added atoms. That with no reservoir has each cell at the potentials that favour it least, of those that the two crystals allow. A relaxation has settled once its forces are under 0.12 eV/Å and the next step promises under 0.03 eV, or once they are under 0.35 eV/Å and two steps have gained under 0.03 eV.", "check_against_measurements": {"summary": "This method failed its comparison with measurements on such contacts. Against published hole barriers of 38 contacts on bare or terminated diamond, it was 0.62 eV off (root mean square), and 0.31 eV too high on average. The difference between two contacts or terminations was 0.66 eV off, which ties with the 0.67 eV of predicting none. Compounds and interface energies are unchecked. That comparison came before terminated faces were made to keep their order, and a rerun of most of those cases was no better. The calculated gap is 5.30 eV, against a measured 5.47 (as quoted by Baumann and Nemanich, Journal of Applied Physics 83, 2072, 1998). So these values are this method's, and aren't known to be a real contact's.", "properties": {}}, "notes": ["every interface is clean and at 0 K; the search lets the outer 3 to 4 Å of each crystal mix, which for a reactive metal can take up most or all of the contact, as that may be only 11 Å thick", "the search is short and can miss the lowest arrangement, and the barriers have no image lowering or band bending", "the k-mesh is shifted to leave out the zone's centre, so states at a band's very edge aren't sampled; a negative barrier means that the Fermi level lies in the band, and its size is rough", "VASP supplied the band edges' small steps from the k-mesh to the true extrema, and the spin–orbit shift", "each face has one terminating atom for each of its outer atoms, and the search favoured arrangements that keep that layer on it under the contact"], "electron_barrier_eV": 3.91, "hole_barrier_eV": 1.38, "hse06_band_gap_eV": 5.3, "interface_energy_J_per_m2": 0.74, "interface_energy_with_no_reservoir_J_per_m2": 1.01, "values_are": "means over the cells", "cells_without_a_result": 0, "barrier_standard_error_eV": 0.24, "barrier_standard_error_is": "from these cells' scatter", "chemical_potentials_against_the_elements_eV": {"C": 0.0, "Sc": -1.09, "Rh": -1.09}, "cells": [{"contact_face": "(110)", "contact_strains_percent": [4.6, -3.9], "area_angstrom2": 43.9, "formula": "C160H16Rh18Sc18", "electron_barrier_eV": 4.28, "hole_barrier_eV": 1.01, "interface_energy_J_per_m2": 0.79, "k_mesh": [6, 4, 1], "largest_force_eV_per_angstrom": 0.235, "relaxation_settled": true, "thickest_mixed_layer_angstrom": 0.0, "contact_atoms": 36, "contact_atoms_over_3.6_angstrom_from_the_semiconductors": 36, "structure_from_the_learned_potential": {"lattice_angstrom": [[0.0, 4.361, 0.0], [-10.071, 0.0, 0.0], [0.912, -1.937, 37.659]], "species": ["Sc", "Sc", "Sc", "Rh", "Rh", "Rh", "Rh", "Rh", "Rh", "Sc", "Sc", "Sc", "H", "H", "H", "H", "H", "H", "H", "H", "C", "C", "C", "C", "C", "C", "C", "C", "C", "C", "C", "C", "C", "C", "C", "C", "C", "C", "C", "C", "C", "C", "C", "C", "C", "C", "C", "C", "C", "C", "C", "C", "C", "C", "C", "C", "C", "C", "C", "C", "C", "C", "C", "C", "C", "C", "C", "C", "C", "C", "C", "C", "C", "C", "C", "C", "C", "C", "C", "C", "C", "C", "C", "C", "C", "C", "C", "C", "C", "C", "C", "C", "C", "C", "C", "C", "C", "C", "C", "C", "C", "C", "C", "C", "C", "C", "C", "C", "C", "C", "C", "C", "C", "C", "C", "C", "C", "C", "C", "C", "C", "C", "C", "C", "C", "C", "C", "C", "C", "C", "C", "C", "C", "C", "C", "C", "C", "C", "C", "C", "C", "C", "C", "C", "C", "C", "C", "C", "C", "C", "C", "C", "C", "C", "C", "C", "C", "C", "C", "C", "C", "C", "C", "C", "C", "C", "C", "C", "C", "C", "C", "C", "C", "C", "C", "C", "C", "C", "C", "C", "H", "H", "H", "H", "H", "H", "H", "H", "Sc", "Sc", "Sc", "Rh", "Rh", "Rh", "Rh", "Rh", "Rh", "Sc", "Sc", "Sc", "Rh", "Rh", "Rh", "Sc", "Sc", "Sc", "Rh", "Rh", "Rh", "Sc", "Sc", "Sc"], "cartesian_positions_angstrom": [[-0.386, 2.585, -16.476], [-3.745, 2.587, -16.48], [-7.104, 2.585, -16.475], [-5.425, 0.407, -16.452], [-2.068, 0.407, -16.453], [-8.782, 0.404, -16.446], [-5.426, 2.592, -14.395], [-2.062, 2.592, -14.396], [-8.78, 2.585, -14.377], [-0.383, 0.406, -14.145], [-7.096, 0.405, -14.142], [-3.74, 0.41, -14.143], [-8.817, 2.196, -11.617], [-6.286, 2.201, -11.617], [-1.267, 2.189, -11.612], [-3.77, 2.196, -11.609], [-10.051, 4.341, -11.608], [-5.046, 4.349, -11.608], [-7.574, 4.34, -11.607], [-2.497, 4.34, -11.6], [-3.775, 2.179, -10.503], [-8.812, 2.184, -10.506], [-6.293, 2.184, -10.507], [-1.259, 2.181, -10.502], [0.003, 0.003, -10.498], [-5.035, 4.36, -10.498], [-7.553, 0.001, -10.496], [-2.517, 4.358, -10.491], [-7.552, 2.907, -10.022], [-10.07, 2.908, -10.021], [-8.809, 0.732, -10.02], [-3.776, 0.726, -10.02], [-6.293, 0.729, -10.023], [-1.258, 0.728, -10.019], [-2.518, 2.904, -10.016], [-5.033, 2.906, -10.018], [-7.555, 2.905, -8.474], [-10.074, 2.903, -8.472], [-8.811, 0.725, -8.47], [-1.26, 0.728, -8.469], [-5.034, 2.903, -8.474], [-2.516, 2.906, -8.468], [-3.778, 0.723, -8.473], [-6.3, 0.721, -8.475], [-8.815, 3.63, -7.962], [-6.294, 3.627, -7.959], [-2.521, 1.452, -7.959], [-1.258, 3.635, -7.962], [-7.553, 1.453, -7.958], [-10.07, 1.451, -7.958], [-3.777, 3.63, -7.96], [-5.04, 1.449, -7.962], [-8.813, 3.634, -6.421], [-7.552, 1.453, -6.419], [-0.001, 1.454, -6.417], [-2.517, 1.459, -6.42], [-6.293, 3.632, -6.418], [-1.259, 3.635, -6.423], [-5.036, 1.455, -6.425], [-3.777, 3.636, -6.42], [-8.811, 2.179, -5.906], [-1.258, 2.183, -5.904], [-6.293, 2.177, -5.905], [-5.036, 4.365, -5.906], [-7.553, -0.001, -5.905], [-3.78, 2.181, -5.907], [-2.517, 4.364, -5.91], [-10.071, -0.0, -5.905], [-8.813, 2.176, -4.366], [-1.257, 2.179, -4.365], [-6.296, 2.179, -4.365], [-5.034, -0.003, -4.367], [-3.777, 2.18, -4.366], [-7.552, -0.001, -4.365], [-10.076, -0.003, -4.365], [-2.52, 4.357, -4.37], [-3.776, 0.725, -3.85], [-5.037, 2.905, -3.849], [-1.263, 0.726, -3.85], [-2.516, 2.905, -3.85], [-8.814, 0.722, -3.851], [0.002, 2.905, -3.85], [-6.292, 0.724, -3.85], [-7.556, 2.906, -3.852], [-3.777, 0.727, -2.313], [-5.036, 2.907, -2.313], [-1.259, 0.727, -2.313], [-2.518, 2.907, -2.313], [-8.812, 0.727, -2.313], [0.0, 2.907, -2.313], [-6.294, 0.727, -2.313], [-7.553, 2.907, -2.313], [-2.518, 1.454, -1.799], [-3.777, 3.634, -1.799], [0.0, 1.454, -1.799], [-1.259, 3.634, -1.799], [-7.553, 1.454, -1.799], [-8.812, 3.634, -1.799], [-5.036, 1.454, -1.799], [-6.294, 3.634, -1.799], [-2.518, 1.454, -0.257], [-3.777, 3.634, -0.257], [0.0, 1.454, -0.257], [-1.259, 3.634, -0.257], [-7.553, 1.454, -0.257], [-8.812, 3.634, -0.257], [-5.036, 1.454, -0.257], [-6.294, 3.634, -0.257], [-1.259, 2.18, 0.257], [-2.518, 4.361, 0.257], [-8.812, 2.18, 0.257], [0.0, 4.361, 0.257], [-6.294, 2.18, 0.257], [-7.553, 4.361, 0.257], [-3.777, 2.18, 0.257], [-5.036, 4.361, 0.257], [-1.259, 2.18, 1.799], [-2.518, 4.361, 1.799], [-8.812, 2.18, 1.799], [0.0, 4.361, 1.799], [-6.294, 2.18, 1.799], [-7.553, 4.361, 1.799], [-3.777, 2.18, 1.799], [-5.036, 4.361, 1.799], [0.0, 2.907, 2.313], [-1.259, 0.727, 2.313], [-7.553, 2.907, 2.313], [-8.812, 0.727, 2.313], [-5.036, 2.907, 2.313], [-6.294, 0.727, 2.313], [-2.518, 2.907, 2.313], [-3.777, 0.727, 2.313], [0.005, 2.908, 3.85], [-1.253, 0.729, 3.849], [-7.548, 2.907, 3.852], [-8.806, 0.727, 3.85], [-5.03, 2.908, 3.85], [-6.288, 0.727, 3.849], [-2.512, 2.911, 3.851], [-3.772, 0.729, 3.851], [-8.808, 3.634, 4.364], [-5.031, 1.454, 4.364], [-2.512, 1.456, 4.36], [-10.065, 1.453, 4.363], [-6.289, 3.634, 4.363], [-3.772, 3.636, 4.362], [-1.252, 3.637, 4.36], [-7.547, 1.452, 4.362], [-8.81, 3.631, 5.906], [-2.51, 1.458, 5.9], [-6.291, 3.635, 5.905], [-5.033, 1.454, 5.905], [-7.547, 1.447, 5.902], [0.001, 1.454, 5.904], [-3.766, 3.633, 5.903], [-1.258, 3.632, 5.899], [-5.028, 4.359, 6.416], [-6.293, 2.18, 6.417], [-1.253, 2.183, 6.418], [0.0, 4.36, 6.414], [-3.772, 2.179, 6.415], [-7.552, 4.356, 6.42], [-2.51, 4.366, 6.415], [-8.807, 2.175, 6.414], [-1.251, 2.183, 7.963], [-3.772, 2.184, 7.961], [-6.288, 2.18, 7.964], [-5.025, -0.003, 7.963], [-2.511, 4.36, 7.962], [-10.066, 4.354, 7.962], [-8.812, 2.178, 7.96], [-7.55, -0.002, 7.966], [-1.251, 0.728, 8.437], [-3.769, 0.73, 8.44], [-8.811, 0.726, 8.443], [-6.286, 0.723, 8.44], [-2.512, 2.906, 8.45], [-7.551, 2.902, 8.447], [-5.03, 2.906, 8.449], [0.006, 2.906, 8.454], [-1.242, 0.733, 9.547], [-3.791, 0.74, 9.551], [-8.792, 0.732, 9.553], [-2.506, 2.902, 9.557], [-6.293, 0.721, 9.552], [-0.004, 2.902, 9.562], [-5.014, 2.908, 9.561], [-7.558, 2.893, 9.56], [-2.824, 0.649, 12.043], [-9.539, 0.649, 12.055], [-6.183, 0.65, 12.073], [-7.86, 2.831, 12.282], [-4.515, 2.83, 12.286], [-1.149, 2.827, 12.299], [-7.87, 0.649, 14.354], [-4.509, 0.649, 14.354], [-1.155, 0.648, 14.356], [-2.832, 2.829, 14.378], [-9.544, 2.829, 14.381], [-6.188, 2.829, 14.383], [-4.512, 2.829, 16.67], [-7.868, 2.829, 16.671], [-1.154, 2.829, 16.67], [-6.188, 0.648, 16.644], [-9.547, 0.648, 16.644], [-2.831, 0.648, 16.643], [-4.513, 0.649, 18.891], [-7.869, 0.648, 18.894], [-1.154, 0.649, 18.892], [-6.188, 2.828, 18.922], [-9.546, 2.828, 18.922], [-2.832, 2.828, 18.92]]}, "structure_relaxed_in_r2scan": {"lattice_angstrom": [[0.0, 4.361, 0.0], [-10.071, 0.0, 0.0], [0.918, -1.925, 38.133]], "species": ["Sc", "Sc", "Sc", "Rh", "Rh", "Rh", "Rh", "Rh", "Rh", "Sc", "Sc", "Sc", "H", "H", "H", "H", "H", "H", "H", "H", "C", "C", "C", "C", "C", "C", "C", "C", "C", "C", "C", "C", "C", "C", "C", "C", "C", "C", "C", "C", "C", "C", "C", "C", "C", "C", "C", "C", "C", "C", "C", "C", "C", "C", "C", "C", "C", "C", "C", "C", "C", "C", "C", "C", "C", "C", "C", "C", "C", "C", "C", "C", "C", "C", "C", "C", "C", "C", "C", "C", "C", "C", "C", "C", "C", "C", "C", "C", "C", "C", "C", "C", "C", "C", "C", "C", "C", "C", "C", "C", "C", "C", "C", "C", "C", "C", "C", "C", "C", "C", "C", "C", "C", "C", "C", "C", "C", "C", "C", "C", "C", "C", "C", "C", "C", "C", "C", "C", "C", "C", "C", "C", "C", "C", "C", "C", "C", "C", "C", "C", "C", "C", "C", "C", "C", "C", "C", "C", "C", "C", "C", "C", "C", "C", "C", "C", "C", "C", "C", "C", "C", "C", "C", "C", "C", "C", "C", "C", "C", "C", "C", "C", "C", "C", "C", "C", "C", "C", "C", "C", "H", "H", "H", "H", "H", "H", "H", "H", "Sc", "Sc", "Sc", "Rh", "Rh", "Rh", "Rh", "Rh", "Rh", "Sc", "Sc", "Sc", "Rh", "Rh", "Rh", "Sc", "Sc", "Sc", "Rh", "Rh", "Rh", "Sc", "Sc", "Sc"], "cartesian_positions_angstrom": [[-0.389, 2.571, -16.704], [-3.746, 2.571, -16.706], [-7.103, 2.571, -16.704], [-5.424, 0.39, -16.746], [-2.068, 0.39, -16.746], [-8.782, 0.39, -16.745], [-5.425, 2.569, -14.643], [-2.068, 2.569, -14.643], [-8.782, 2.568, -14.641], [-0.389, 0.39, -14.392], [-7.103, 0.39, -14.392], [-3.746, 0.39, -14.392], [-8.814, 2.195, -11.618], [-6.283, 2.19, -11.611], [-1.266, 2.186, -11.615], [-3.778, 2.196, -11.61], [-10.061, 4.36, -11.606], [-5.037, 4.354, -11.609], [-7.551, 4.356, -11.611], [-2.51, 4.351, -11.605], [-3.778, 2.182, -10.505], [-8.812, 2.182, -10.512], [-6.29, 2.181, -10.506], [-1.258, 2.178, -10.51], [0.003, 0.002, -10.5], [-5.033, 4.363, -10.503], [-7.546, -0.001, -10.505], [-2.516, 4.358, -10.499], [-7.552, 2.905, -10.021], [-10.071, 2.905, -10.022], [-8.805, 0.727, -10.021], [-3.774, 0.727, -10.02], [-6.29, 0.728, -10.022], [-1.258, 0.726, -10.021], [-2.516, 2.905, -10.019], [-5.035, 2.911, -10.019], [-7.551, 2.908, -8.472], [-10.072, 2.907, -8.474], [-8.811, 0.728, -8.472], [-1.258, 0.724, -8.473], [-5.034, 2.906, -8.47], [-2.514, 2.906, -8.47], [-3.774, 0.727, -8.471], [-6.29, 0.728, -8.474], [-8.812, 3.634, -7.967], [-6.293, 3.635, -7.967], [-2.514, 1.453, -7.96], [-1.256, 3.633, -7.96], [-7.55, 1.454, -7.965], [-10.072, 1.453, -7.964], [-3.774, 3.632, -7.965], [-5.033, 1.455, -7.958], [-8.813, 3.633, -6.424], [-7.557, 1.454, -6.424], [-0.004, 1.457, -6.424], [-2.52, 1.448, -6.419], [-6.294, 3.63, -6.425], [-1.26, 3.633, -6.418], [-5.034, 1.45, -6.417], [-3.776, 3.63, -6.422], [-8.815, 2.179, -5.907], [-1.264, 2.178, -5.907], [-6.296, 2.176, -5.911], [-5.036, 4.357, -5.906], [-7.552, 0.001, -5.91], [-3.776, 2.177, -5.904], [-2.519, 4.358, -5.901], [-10.071, 0.004, -5.91], [-8.812, 2.179, -4.366], [-1.259, 2.182, -4.367], [-6.297, 2.18, -4.371], [-5.034, -0.001, -4.365], [-3.777, 2.181, -4.363], [-7.55, 0.002, -4.369], [-10.072, 0.003, -4.369], [-2.518, 4.362, -4.361], [-3.777, 0.728, -3.852], [-5.039, 2.905, -3.854], [-1.258, 0.729, -3.853], [-2.517, 2.907, -3.853], [-8.811, 0.725, -3.854], [0.0, 2.91, -3.855], [-6.292, 0.728, -3.854], [-7.554, 2.909, -3.855], [-3.777, 0.727, -2.313], [-5.036, 2.907, -2.313], [-1.259, 0.727, -2.313], [-2.518, 2.907, -2.313], [-8.812, 0.727, -2.313], [0.0, 2.907, -2.313], [-6.294, 0.727, -2.313], [-7.553, 2.907, -2.313], [-2.518, 1.454, -1.799], [-3.777, 3.634, -1.799], [0.0, 1.454, -1.799], [-1.259, 3.634, -1.799], [-7.553, 1.454, -1.799], [-8.812, 3.634, -1.799], [-5.036, 1.454, -1.799], [-6.294, 3.634, -1.799], [-2.518, 1.454, -0.257], [-3.777, 3.634, -0.257], [0.0, 1.454, -0.257], [-1.259, 3.634, -0.257], [-7.553, 1.454, -0.257], [-8.812, 3.634, -0.257], [-5.036, 1.454, -0.257], [-6.294, 3.634, -0.257], [-1.259, 2.18, 0.257], [-2.518, 4.361, 0.257], [-8.812, 2.18, 0.257], [0.0, 4.361, 0.257], [-6.294, 2.18, 0.257], [-7.553, 4.361, 0.257], [-3.777, 2.18, 0.257], [-5.036, 4.361, 0.257], [-1.259, 2.18, 1.799], [-2.518, 4.361, 1.799], [-8.812, 2.18, 1.799], [0.0, 4.361, 1.799], [-6.294, 2.18, 1.799], [-7.553, 4.361, 1.799], [-3.777, 2.18, 1.799], [-5.036, 4.361, 1.799], [0.0, 2.907, 2.313], [-1.259, 0.727, 2.313], [-7.553, 2.907, 2.313], [-8.812, 0.727, 2.313], [-5.036, 2.907, 2.313], [-6.294, 0.727, 2.313], [-2.518, 2.907, 2.313], [-3.777, 0.727, 2.313], [-0.0, 2.909, 3.853], [-1.262, 0.724, 3.854], [-7.553, 2.909, 3.853], [-8.815, 0.73, 3.852], [-5.033, 2.909, 3.853], [-6.298, 0.729, 3.853], [-2.516, 2.907, 3.853], [-3.776, 0.727, 3.853], [-8.813, 3.637, 4.366], [-5.037, 1.454, 4.363], [-2.519, 1.454, 4.366], [-10.075, 1.455, 4.365], [-6.293, 3.636, 4.367], [-3.774, 3.635, 4.369], [-1.259, 3.634, 4.37], [-7.556, 1.455, 4.366], [-8.813, 3.642, 5.908], [-2.522, 1.464, 5.907], [-6.298, 3.639, 5.909], [-5.044, 1.461, 5.906], [-7.557, 1.458, 5.908], [-0.006, 1.464, 5.908], [-3.78, 3.642, 5.912], [-1.263, 3.643, 5.912], [-5.041, 4.368, 6.42], [-6.302, 2.187, 6.423], [-1.265, 2.189, 6.422], [-0.001, 4.37, 6.418], [-3.784, 2.186, 6.419], [-7.555, 4.366, 6.42], [-2.522, 4.372, 6.42], [-8.814, 2.188, 6.417], [-1.262, 2.189, 7.968], [-3.78, 2.189, 7.968], [-6.299, 2.188, 7.972], [-5.035, 0.009, 7.971], [-2.519, 4.368, 7.968], [-10.074, 4.365, 7.968], [-8.818, 2.186, 7.968], [-7.556, 0.004, 7.969], [-1.26, 0.736, 8.445], [-3.776, 0.736, 8.451], [-8.815, 0.733, 8.447], [-6.297, 0.733, 8.449], [-2.52, 2.915, 8.453], [-7.56, 2.911, 8.465], [-5.038, 2.915, 8.459], [-0.004, 2.912, 8.457], [-1.254, 0.736, 9.553], [-3.793, 0.736, 9.559], [-8.799, 0.739, 9.556], [-2.516, 2.909, 9.559], [-6.299, 0.736, 9.558], [-0.004, 2.912, 9.563], [-5.029, 2.919, 9.567], [-7.559, 2.909, 9.573], [-2.828, 0.649, 12.245], [-9.542, 0.649, 12.245], [-6.185, 0.649, 12.244], [-7.862, 2.83, 12.486], [-4.508, 2.83, 12.487], [-1.149, 2.83, 12.491], [-7.864, 0.648, 14.589], [-4.506, 0.648, 14.59], [-1.15, 0.648, 14.591], [-2.828, 2.828, 14.552], [-9.542, 2.828, 14.552], [-6.185, 2.828, 14.551], [-4.507, 2.828, 16.862], [-7.864, 2.827, 16.863], [-1.15, 2.828, 16.863], [-6.185, 0.647, 16.842], [-9.542, 0.647, 16.842], [-2.828, 0.647, 16.842], [-4.507, 0.646, 19.111], [-7.864, 0.646, 19.112], [-1.15, 0.646, 19.111], [-6.185, 2.827, 19.134], [-9.542, 2.827, 19.134], [-2.828, 2.827, 19.133]]}}, {"contact_face": "(110)", "contact_strains_percent": [-2.0, -3.9], "area_angstrom2": 54.9, "formula": "C200H20Rh24Sc24", "electron_barrier_eV": 4.38, "hole_barrier_eV": 0.92, "interface_energy_J_per_m2": 0.75, "k_mesh": [6, 2, 1], "largest_force_eV_per_angstrom": 0.209, "relaxation_settled": true, "thickest_mixed_layer_angstrom": 0.0, "contact_atoms": 48, "contact_atoms_over_3.6_angstrom_from_the_semiconductors": 48, "structure_from_the_learned_potential": {"lattice_angstrom": [[0.0, 4.361, 0.0], [-12.589, 0.0, 0.0], [-1.771, -1.723, 38.068]], "species": ["Sc", "Sc", "Sc", "Sc", "Rh", "Rh", "Rh", "Rh", "Rh", "Rh", "Rh", "Rh", "Sc", "Sc", "Sc", "Sc", "H", "H", "H", "H", "H", "H", "H", "H", "H", "H", "C", "C", "C", "C", "C", "C", "C", "C", "C", "C", "C", "C", "C", "C", "C", "C", "C", "C", "C", "C", "C", "C", "C", "C", "C", "C", "C", "C", "C", "C", "C", "C", "C", "C", "C", "C", "C", "C", "C", "C", "C", "C", "C", "C", "C", "C", "C", "C", "C", "C", "C", "C", "C", "C", "C", "C", "C", "C", "C", "C", "C", "C", "C", "C", "C", "C", "C", "C", "C", "C", "C", "C", "C", "C", "C", "C", "C", "C", "C", "C", "C", "C", "C", "C", "C", "C", "C", "C", "C", "C", "C", "C", "C", "C", "C", "C", "C", "C", "C", "C", "C", "C", "C", "C", "C", "C", "C", "C", "C", "C", "C", "C", "C", "C", "C", "C", "C", "C", "C", "C", "C", "C", "C", "C", "C", "C", "C", "C", "C", "C", "C", "C", "C", "C", "C", "C", "C", "C", "C", "C", "C", "C", "C", "C", "C", "C", "C", "C", "C", "C", "C", "C", "C", "C", "C", "C", "C", "C", "C", "C", "C", "C", "C", "C", "C", "C", "C", "C", "C", "C", "C", "C", "C", "C", "C", "C", "C", "C", "C", "C", "C", "C", "C", "C", "C", "C", "C", "C", "C", "C", "C", "C", "C", "C", "C", "C", "C", "C", "C", "C", "H", "H", "H", "H", "H", "H", "H", "H", "H", "H", "Sc", "Sc", "Sc", "Sc", "Rh", "Rh", "Rh", "Rh", "Rh", "Rh", "Rh", "Rh", "Sc", "Sc", "Sc", "Sc", "Rh", "Rh", "Rh", "Rh", "Sc", "Sc", "Sc", "Sc", "Rh", "Rh", "Rh", "Rh", "Sc", "Sc", "Sc", "Sc"], "cartesian_positions_angstrom": [[-5.003, 0.232, -16.568], [-11.297, 0.23, -16.566], [-1.854, 0.231, -16.566], [-8.15, 0.231, -16.565], [-3.43, 2.414, -16.535], [-6.577, 2.413, -16.535], [-0.283, 2.412, -16.533], [-9.724, 2.411, -16.533], [-3.423, 0.235, -14.418], [-6.577, 0.234, -14.416], [-0.277, 0.23, -14.409], [-9.723, 0.23, -14.409], [-11.292, 2.41, -14.162], [-1.851, 2.413, -14.149], [-8.144, 2.412, -14.146], [-4.998, 2.416, -14.147], [-10.064, 0.016, -11.626], [-2.52, 0.008, -11.616], [0.0, 4.369, -11.62], [-7.546, 0.01, -11.617], [-11.327, 2.176, -11.615], [-5.028, 0.007, -11.611], [-1.242, 2.166, -11.608], [-6.302, 2.17, -11.611], [-3.756, 2.166, -11.608], [-8.828, 2.169, -11.614], [-2.515, 4.363, -10.509], [-10.07, 0.006, -10.516], [-7.549, 0.001, -10.509], [-0.002, 4.363, -10.51], [-5.031, -0.0, -10.505], [-6.288, 2.178, -10.501], [-11.328, 2.184, -10.504], [-3.776, 2.177, -10.498], [-1.261, 2.182, -10.498], [-8.81, 2.183, -10.504], [-7.547, 2.907, -10.025], [-11.33, 0.727, -10.029], [-1.258, 0.728, -10.021], [0.0, 2.91, -10.024], [-2.519, 2.911, -10.026], [-5.032, 2.908, -10.023], [-10.069, 2.913, -10.027], [-6.29, 0.724, -10.021], [-3.773, 0.725, -10.02], [-8.809, 0.726, -10.027], [-1.256, 0.731, -8.476], [-2.519, 2.905, -8.477], [-7.555, 2.903, -8.475], [-11.335, 0.729, -8.482], [-5.034, 2.907, -8.477], [-6.294, 0.72, -8.476], [-10.073, 2.906, -8.478], [-0.003, 2.913, -8.476], [-8.814, 0.728, -8.479], [-3.779, 0.728, -8.472], [-11.33, 3.637, -7.966], [-8.813, 3.635, -7.963], [0.001, 1.46, -7.961], [-1.263, 3.638, -7.965], [-2.517, 1.452, -7.963], [-10.076, 1.452, -7.963], [-3.777, 3.634, -7.96], [-6.294, 3.629, -7.961], [-5.041, 1.453, -7.963], [-7.551, 1.448, -7.965], [-2.518, 1.455, -6.42], [-8.812, 3.632, -6.418], [-3.777, 3.633, -6.417], [-10.07, 1.455, -6.42], [-11.331, 3.635, -6.424], [-1.259, 3.636, -6.421], [-12.589, 1.458, -6.419], [-5.035, 1.452, -6.422], [-6.292, 3.63, -6.419], [-7.552, 1.45, -6.423], [-2.518, 0.002, -5.91], [-8.809, 2.178, -5.906], [-1.26, 2.182, -5.908], [-3.779, 2.179, -5.91], [-12.589, 4.364, -5.91], [-11.328, 2.182, -5.907], [-6.294, 2.176, -5.912], [-10.072, -0.0, -5.909], [-7.55, 4.358, -5.91], [-5.036, 4.362, -5.909], [-2.516, -0.001, -4.368], [-3.777, 2.18, -4.369], [-8.812, 2.182, -4.365], [-1.258, 2.182, -4.368], [-10.071, 0.002, -4.367], [-6.296, 2.18, -4.372], [-5.035, -0.001, -4.368], [-7.555, 0.0, -4.369], [0.001, -0.002, -4.369], [-11.328, 2.181, -4.367], [-3.775, 0.726, -3.857], [-5.037, 2.906, -3.855], [-1.257, 0.726, -3.856], [-2.518, 2.906, -3.855], [-11.33, 0.727, -3.855], [0.001, 2.906, -3.853], [-8.812, 0.728, -3.854], [-10.07, 2.91, -3.854], [-6.295, 0.726, -3.856], [-7.552, 2.908, -3.854], [-3.777, 0.727, -2.313], [-5.036, 2.907, -2.313], [-1.259, 0.727, -2.313], [-2.518, 2.907, -2.313], [-11.33, 0.727, -2.313], [0.0, 2.907, -2.313], [-8.812, 0.727, -2.313], [-10.071, 2.907, -2.313], [-6.294, 0.727, -2.313], [-7.553, 2.907, -2.313], [-2.518, 1.454, -1.799], [-3.777, 3.634, -1.799], [0.0, 1.454, -1.799], [-1.259, 3.634, -1.799], [-10.071, 1.454, -1.799], [-11.33, 3.634, -1.799], [-7.553, 1.454, -1.799], [-8.812, 3.634, -1.799], [-5.036, 1.454, -1.799], [-6.294, 3.634, -1.799], [-2.518, 1.454, -0.257], [-3.777, 3.634, -0.257], [0.0, 1.454, -0.257], [-1.259, 3.634, -0.257], [-10.071, 1.454, -0.257], [-11.33, 3.634, -0.257], [-7.553, 1.454, -0.257], [-8.812, 3.634, -0.257], [-5.036, 1.454, -0.257], [-6.294, 3.634, -0.257], [-1.259, 2.18, 0.257], [-2.518, 4.361, 0.257], [-11.33, 2.18, 0.257], [0.0, 4.361, 0.257], [-8.812, 2.18, 0.257], [-10.071, 4.361, 0.257], [-6.294, 2.18, 0.257], [-7.553, 4.361, 0.257], [-3.777, 2.18, 0.257], [-5.036, 4.361, 0.257], [-1.259, 2.18, 1.799], [-2.518, 4.361, 1.799], [-11.33, 2.18, 1.799], [0.0, 4.361, 1.799], [-8.812, 2.18, 1.799], [-10.071, 4.361, 1.799], [-6.294, 2.18, 1.799], [-7.553, 4.361, 1.799], [-3.777, 2.18, 1.799], [-5.036, 4.361, 1.799], [0.0, 2.907, 2.313], [-1.259, 0.727, 2.313], [-10.071, 2.907, 2.313], [-11.33, 0.727, 2.313], [-7.553, 2.907, 2.313], [-8.812, 0.727, 2.313], [-5.036, 2.907, 2.313], [-6.294, 0.727, 2.313], [-2.518, 2.907, 2.313], [-3.777, 0.727, 2.313], [0.002, 2.908, 3.854], [-1.257, 0.729, 3.856], [-10.071, 2.91, 3.854], [-11.328, 0.729, 3.856], [-7.552, 2.908, 3.854], [-8.809, 0.73, 3.856], [-5.034, 2.911, 3.854], [-6.293, 0.732, 3.856], [-2.516, 2.909, 3.854], [-3.776, 0.731, 3.855], [-2.516, 1.456, 4.368], [-5.034, 1.459, 4.366], [-6.294, 3.638, 4.365], [-1.257, 3.635, 4.367], [-7.552, 1.456, 4.368], [-11.329, 3.636, 4.369], [-12.587, 1.455, 4.368], [-8.811, 3.636, 4.367], [-10.068, 1.457, 4.366], [-3.775, 3.638, 4.367], [-5.041, 1.449, 5.908], [-2.522, 1.451, 5.911], [-3.781, 3.629, 5.908], [-7.557, 1.45, 5.908], [-0.004, 1.45, 5.908], [-10.076, 1.452, 5.91], [-8.818, 3.631, 5.909], [-11.333, 3.632, 5.911], [-1.263, 3.633, 5.909], [-6.297, 3.632, 5.909], [-0.003, -0.003, 6.425], [-3.783, 2.176, 6.42], [-5.038, 4.358, 6.421], [-1.262, 2.178, 6.42], [-7.558, 4.358, 6.42], [-2.524, 4.358, 6.422], [-8.815, 2.176, 6.421], [-6.298, 2.177, 6.421], [-11.335, 2.177, 6.423], [-10.074, 4.36, 6.423], [-5.039, -0.002, 7.969], [-7.557, -0.004, 7.968], [-2.522, -0.0, 7.969], [-8.815, 2.175, 7.972], [-6.297, 2.175, 7.973], [-3.782, 2.177, 7.972], [-10.075, 0.0, 7.973], [-12.594, 4.362, 7.974], [-1.263, 2.174, 7.971], [-11.335, 2.178, 7.974], [-5.04, 2.906, 8.444], [-10.074, 2.905, 8.445], [-2.522, 2.904, 8.442], [-12.596, 2.906, 8.446], [-7.556, 2.903, 8.444], [-3.782, 0.723, 8.454], [-6.299, 0.722, 8.452], [-1.265, 0.723, 8.459], [-8.814, 0.722, 8.454], [-11.335, 0.724, 8.455], [-5.043, 2.911, 9.554], [-10.075, 2.908, 9.556], [-3.786, 0.723, 9.558], [-2.507, 2.91, 9.552], [-12.58, 2.905, 9.556], [-7.572, 2.904, 9.553], [-6.292, 0.726, 9.559], [-1.271, 0.722, 9.567], [-8.804, 0.724, 9.563], [-11.334, 0.724, 9.565], [-3.621, 2.863, 12.096], [-6.769, 2.864, 12.107], [-0.473, 2.864, 12.118], [-9.915, 2.865, 12.124], [-8.347, 0.684, 12.367], [-11.488, 0.685, 12.37], [-2.043, 0.683, 12.371], [-5.197, 0.682, 12.372], [-11.494, 2.866, 14.492], [-8.347, 2.866, 14.49], [-5.2, 2.866, 14.489], [-2.053, 2.866, 14.49], [-3.625, 0.684, 14.52], [-6.772, 0.685, 14.521], [-9.919, 0.686, 14.526], [-0.478, 0.685, 14.525], [-5.2, 0.687, 16.878], [-8.347, 0.688, 16.878], [-11.494, 0.687, 16.879], [-2.053, 0.687, 16.879], [-6.772, 2.866, 16.836], [-9.92, 2.867, 16.839], [-0.479, 2.866, 16.838], [-3.626, 2.866, 16.835], [-5.2, 2.869, 19.145], [-8.347, 2.869, 19.146], [-11.495, 2.868, 19.147], [-2.053, 2.868, 19.147], [-6.772, 0.687, 19.189], [-9.919, 0.687, 19.191], [-0.478, 0.686, 19.19], [-3.626, 0.687, 19.189]]}, "structure_relaxed_in_r2scan": {"lattice_angstrom": [[0.0, 4.361, 0.0], [-12.589, 0.0, 0.0], [-1.759, -1.679, 38.426]], "species": ["Sc", "Sc", "Sc", "Sc", "Rh", "Rh", "Rh", "Rh", "Rh", "Rh", "Rh", "Rh", "Sc", "Sc", "Sc", "Sc", "H", "H", "H", "H", "H", "H", "H", "H", "H", "H", "C", "C", "C", "C", "C", "C", "C", "C", "C", "C", "C", "C", "C", "C", "C", "C", "C", "C", "C", "C", "C", "C", "C", "C", "C", "C", "C", "C", "C", "C", "C", "C", "C", "C", "C", "C", "C", "C", "C", "C", "C", "C", "C", "C", "C", "C", "C", "C", "C", "C", "C", "C", "C", "C", "C", "C", "C", "C", "C", "C", "C", "C", "C", "C", "C", "C", "C", "C", "C", "C", "C", "C", "C", "C", "C", "C", "C", "C", "C", "C", "C", "C", "C", "C", "C", "C", "C", "C", "C", "C", "C", "C", "C", "C", "C", "C", "C", "C", "C", "C", "C", "C", "C", "C", "C", "C", "C", "C", "C", "C", "C", "C", "C", "C", "C", "C", "C", "C", "C", "C", "C", "C", "C", "C", "C", "C", "C", "C", "C", "C", "C", "C", "C", "C", "C", "C", "C", "C", "C", "C", "C", "C", "C", "C", "C", "C", "C", "C", "C", "C", "C", "C", "C", "C", "C", "C", "C", "C", "C", "C", "C", "C", "C", "C", "C", "C", "C", "C", "C", "C", "C", "C", "C", "C", "C", "C", "C", "C", "C", "C", "C", "C", "C", "C", "C", "C", "C", "C", "C", "C", "C", "C", "C", "C", "C", "C", "C", "C", "C", "C", "H", "H", "H", "H", "H", "H", "H", "H", "H", "H", "Sc", "Sc", "Sc", "Sc", "Rh", "Rh", "Rh", "Rh", "Rh", "Rh", "Rh", "Rh", "Sc", "Sc", "Sc", "Sc", "Rh", "Rh", "Rh", "Rh", "Sc", "Sc", "Sc", "Sc", "Rh", "Rh", "Rh", "Rh", "Sc", "Sc", "Sc", "Sc"], "cartesian_positions_angstrom": [[-5.013, 0.2, -16.762], [-11.307, 0.199, -16.756], [-1.866, 0.199, -16.756], [-8.161, 0.199, -16.756], [-3.44, 2.38, -16.777], [-6.586, 2.38, -16.777], [-0.292, 2.38, -16.774], [-9.733, 2.38, -16.774], [-3.438, 0.198, -14.609], [-6.587, 0.198, -14.61], [-0.291, 0.198, -14.605], [-9.734, 0.197, -14.605], [-11.307, 2.379, -14.374], [-1.865, 2.379, -14.372], [-8.16, 2.379, -14.373], [-5.012, 2.379, -14.383], [-10.067, 0.008, -11.624], [-2.514, 0.009, -11.619], [0.002, 4.37, -11.623], [-7.544, 0.011, -11.622], [-11.327, 2.175, -11.621], [-5.035, 0.007, -11.616], [-1.246, 2.172, -11.619], [-6.296, 2.173, -11.626], [-3.767, 2.177, -11.62], [-8.818, 2.173, -11.62], [-2.514, 4.365, -10.513], [-10.069, 0.005, -10.517], [-7.547, 0.003, -10.516], [0.0, 4.365, -10.516], [-5.031, 0.005, -10.51], [-6.288, 2.183, -10.517], [-11.328, 2.18, -10.511], [-3.773, 2.181, -10.511], [-1.256, 2.183, -10.51], [-8.808, 2.179, -10.51], [-7.548, 2.91, -10.029], [-11.329, 0.726, -10.03], [-1.256, 0.729, -10.028], [0.003, 2.913, -10.028], [-2.515, 2.912, -10.027], [-5.03, 2.912, -10.028], [-10.068, 2.912, -10.03], [-6.29, 0.73, -10.027], [-3.772, 0.728, -10.024], [-8.808, 0.724, -10.028], [-1.258, 0.729, -8.478], [-2.518, 2.907, -8.477], [-7.554, 2.906, -8.479], [-11.327, 0.728, -8.479], [-5.031, 2.91, -8.478], [-6.292, 0.728, -8.476], [-10.067, 2.907, -8.479], [0.001, 2.91, -8.478], [-8.809, 0.73, -8.478], [-3.776, 0.73, -8.477], [-11.327, 3.634, -7.964], [-8.809, 3.637, -7.963], [0.002, 1.455, -7.964], [-1.26, 3.636, -7.966], [-2.518, 1.454, -7.965], [-10.069, 1.454, -7.96], [-3.774, 3.638, -7.966], [-6.293, 3.633, -7.967], [-5.033, 1.458, -7.964], [-7.55, 1.454, -7.96], [-2.516, 1.456, -6.425], [-8.808, 3.636, -6.42], [-3.776, 3.638, -6.425], [-10.068, 1.453, -6.417], [-11.327, 3.636, -6.42], [-1.256, 3.634, -6.421], [-12.586, 1.457, -6.421], [-5.032, 1.455, -6.422], [-6.293, 3.635, -6.424], [-7.552, 1.455, -6.418], [-2.516, 0.003, -5.914], [-8.81, 2.183, -5.905], [-1.259, 2.18, -5.909], [-3.774, 2.184, -5.913], [-12.587, 4.364, -5.908], [-11.327, 2.182, -5.905], [-6.291, 2.181, -5.91], [-10.067, -0.001, -5.905], [-7.55, 4.362, -5.906], [-5.034, 4.362, -5.911], [-2.514, 0.002, -4.372], [-3.776, 2.185, -4.371], [-8.811, 2.181, -4.365], [-1.253, 2.182, -4.368], [-10.068, -0.002, -4.366], [-6.295, 2.18, -4.368], [-5.034, 0.002, -4.37], [-7.554, 0.002, -4.365], [0.006, 0.002, -4.366], [-11.326, 2.182, -4.363], [-3.774, 0.729, -3.856], [-5.037, 2.909, -3.854], [-1.255, 0.728, -3.855], [-2.513, 2.908, -3.855], [-11.323, 0.728, -3.854], [0.004, 2.909, -3.853], [-8.813, 0.728, -3.853], [-10.068, 2.908, -3.851], [-6.294, 0.726, -3.854], [-7.552, 2.909, -3.854], [-3.777, 0.727, -2.313], [-5.036, 2.907, -2.313], [-1.259, 0.727, -2.313], [-2.518, 2.907, -2.313], [-11.33, 0.727, -2.313], [0.0, 2.907, -2.313], [-8.812, 0.727, -2.313], [-10.071, 2.907, -2.313], [-6.294, 0.727, -2.313], [-7.553, 2.907, -2.313], [-2.518, 1.454, -1.799], [-3.777, 3.634, -1.799], [0.0, 1.454, -1.799], [-1.259, 3.634, -1.799], [-10.071, 1.454, -1.799], [-11.33, 3.634, -1.799], [-7.553, 1.454, -1.799], [-8.812, 3.634, -1.799], [-5.036, 1.454, -1.799], [-6.294, 3.634, -1.799], [-2.518, 1.454, -0.257], [-3.777, 3.634, -0.257], [0.0, 1.454, -0.257], [-1.259, 3.634, -0.257], [-10.071, 1.454, -0.257], [-11.33, 3.634, -0.257], [-7.553, 1.454, -0.257], [-8.812, 3.634, -0.257], [-5.036, 1.454, -0.257], [-6.294, 3.634, -0.257], [-1.259, 2.18, 0.257], [-2.518, 4.361, 0.257], [-11.33, 2.18, 0.257], [0.0, 4.361, 0.257], [-8.812, 2.18, 0.257], [-10.071, 4.361, 0.257], [-6.294, 2.18, 0.257], [-7.553, 4.361, 0.257], [-3.777, 2.18, 0.257], [-5.036, 4.361, 0.257], [-1.259, 2.18, 1.799], [-2.518, 4.361, 1.799], [-11.33, 2.18, 1.799], [0.0, 4.361, 1.799], [-8.812, 2.18, 1.799], [-10.071, 4.361, 1.799], [-6.294, 2.18, 1.799], [-7.553, 4.361, 1.799], [-3.777, 2.18, 1.799], [-5.036, 4.361, 1.799], [0.0, 2.907, 2.313], [-1.259, 0.727, 2.313], [-10.071, 2.907, 2.313], [-11.33, 0.727, 2.313], [-7.553, 2.907, 2.313], [-8.812, 0.727, 2.313], [-5.036, 2.907, 2.313], [-6.294, 0.727, 2.313], [-2.518, 2.907, 2.313], [-3.777, 0.727, 2.313], [-0.003, 2.907, 3.855], [-1.262, 0.722, 3.855], [-10.073, 2.908, 3.854], [-11.333, 0.723, 3.855], [-7.554, 2.907, 3.854], [-8.812, 0.722, 3.856], [-5.036, 2.906, 3.853], [-6.295, 0.722, 3.855], [-2.521, 2.906, 3.854], [-3.78, 0.722, 3.855], [-2.521, 1.452, 4.369], [-5.038, 1.454, 4.369], [-6.294, 3.63, 4.366], [-1.263, 3.63, 4.368], [-7.553, 1.452, 4.369], [-11.332, 3.631, 4.369], [-12.592, 1.451, 4.37], [-8.813, 3.63, 4.368], [-10.073, 1.452, 4.368], [-3.778, 3.63, 4.367], [-5.038, 1.452, 5.911], [-2.52, 1.451, 5.912], [-3.777, 3.634, 5.906], [-7.553, 1.452, 5.912], [-0.002, 1.452, 5.914], [-10.072, 1.451, 5.913], [-8.814, 3.634, 5.908], [-11.331, 3.635, 5.91], [-1.262, 3.633, 5.908], [-6.294, 3.634, 5.906], [-0.004, -0.005, 6.422], [-3.779, 2.182, 6.419], [-5.035, 4.358, 6.417], [-1.262, 2.182, 6.422], [-7.554, 4.356, 6.419], [-2.52, 4.357, 6.419], [-8.812, 2.182, 6.423], [-6.295, 2.183, 6.421], [-11.33, 2.183, 6.424], [-10.072, 4.356, 6.424], [-5.036, -0.0, 7.966], [-7.555, -0.001, 7.969], [-2.52, 0.0, 7.968], [-8.813, 2.174, 7.974], [-6.297, 2.176, 7.971], [-3.78, 2.179, 7.971], [-10.074, 0.0, 7.973], [-12.592, 4.36, 7.973], [-1.262, 2.175, 7.973], [-11.331, 2.174, 7.975], [-5.039, 2.908, 8.454], [-10.072, 2.907, 8.454], [-2.52, 2.908, 8.454], [-12.591, 2.906, 8.456], [-7.555, 2.907, 8.454], [-3.778, 0.725, 8.454], [-6.295, 0.722, 8.454], [-1.263, 0.722, 8.46], [-8.813, 0.721, 8.457], [-11.333, 0.722, 8.462], [-5.038, 2.908, 9.565], [-10.074, 2.906, 9.565], [-3.779, 0.725, 9.56], [-2.513, 2.906, 9.564], [-12.584, 2.906, 9.567], [-7.564, 2.908, 9.566], [-6.291, 0.722, 9.56], [-1.267, 0.721, 9.566], [-8.804, 0.722, 9.564], [-11.337, 0.722, 9.57], [-3.622, 2.884, 12.262], [-6.77, 2.884, 12.26], [-0.476, 2.884, 12.262], [-9.917, 2.884, 12.262], [-8.345, 0.704, 12.488], [-11.491, 0.703, 12.486], [-2.049, 0.704, 12.492], [-5.197, 0.704, 12.492], [-11.492, 2.883, 14.656], [-8.345, 2.883, 14.655], [-5.197, 2.883, 14.656], [-2.051, 2.883, 14.657], [-3.624, 0.703, 14.64], [-6.772, 0.702, 14.638], [-9.919, 0.702, 14.638], [-0.477, 0.702, 14.639], [-5.198, 0.702, 17.002], [-8.346, 0.702, 17.001], [-11.493, 0.702, 17.002], [-2.051, 0.702, 17.003], [-6.772, 2.882, 16.971], [-9.919, 2.882, 16.972], [-0.478, 2.882, 16.974], [-3.625, 2.882, 16.974], [-5.198, 2.882, 19.299], [-8.346, 2.882, 19.299], [-11.493, 2.882, 19.3], [-2.051, 2.882, 19.301], [-6.772, 0.701, 19.328], [-9.92, 0.701, 19.33], [-0.478, 0.701, 19.332], [-3.625, 0.701, 19.331]]}}, {"contact_face": "(111)", "contact_strains_percent": [-3.9, -3.9], "area_angstrom2": 32.9, "formula": "C108H12Rh12Sc14", "electron_barrier_eV": 3.57, "hole_barrier_eV": 1.73, "interface_energy_J_per_m2": 0.53, "k_mesh": [6, 4, 1], "largest_force_eV_per_angstrom": 0.151, "relaxation_settled": true, "thickest_mixed_layer_angstrom": 0.0, "contact_atoms": 26, "contact_atoms_over_3.6_angstrom_from_the_semiconductors": 26, "structure_from_the_learned_potential": {"lattice_angstrom": [[0.0, 4.361, 0.0], [-7.553, 0.0, 0.0], [-2.506, -1.457, 35.144]], "species": ["Rh", "Rh", "Sc", "Sc", "Rh", "Rh", "Sc", "Sc", "H", "H", "H", "H", "H", "H", "C", "C", "C", "C", "C", "C", "C", "C", "C", "C", "C", "C", "C", "C", "C", "C", "C", "C", "C", "C", "C", "C", "C", "C", "C", "C", "C", "C", "C", "C", "C", "C", "C", "C", "C", "C", "C", "C", "C", "C", "C", "C", "C", "C", "C", "C", "C", "C", "C", "C", "C", "C", "C", "C", "C", "C", "C", "C", "C", "C", "C", "C", "C", "C", "C", "C", "C", "C", "C", "C", "C", "C", "C", "C", "C", "C", "C", "C", "C", "C", "C", "C", "C", "C", "C", "C", "C", "C", "C", "C", "C", "C", "C", "C", "C", "C", "C", "C", "C", "C", "C", "C", "C", "C", "C", "C", "C", "C", "H", "H", "H", "H", "H", "H", "Sc", "Sc", "Rh", "Rh", "Sc", "Sc", "Rh", "Rh", "Sc", "Sc", "Rh", "Rh", "Sc", "Sc", "Rh", "Rh", "Sc", "Sc"], "cartesian_positions_angstrom": [[-0.006, 1.459, -14.659], [-3.782, 3.64, -14.659], [-1.264, 3.64, -13.688], [-5.04, 1.46, -13.688], [-6.301, 3.639, -12.819], [-2.524, 1.458, -12.819], [-0.007, 1.46, -11.818], [-3.783, 3.641, -11.818], [-3.774, 0.761, -9.562], [-1.287, 0.696, -9.554], [-7.541, 2.956, -9.558], [-2.48, 2.862, -9.558], [-6.276, 0.72, -9.563], [-5.069, 2.923, -9.556], [-3.777, 0.727, -8.45], [-1.268, 0.725, -8.444], [-7.552, 2.908, -8.447], [-2.521, 2.903, -8.445], [-6.302, 0.724, -8.452], [-5.034, 2.911, -8.445], [-7.561, 1.452, -7.97], [-3.778, 3.64, -7.966], [-1.26, 3.637, -7.96], [-5.04, 1.453, -7.969], [-2.522, 1.45, -7.962], [-6.292, 3.634, -7.962], [-7.556, 1.449, -6.417], [-3.777, 3.637, -6.417], [-1.26, 3.634, -6.408], [-6.298, 3.636, -6.419], [-5.04, 1.452, -6.419], [-2.517, 1.453, -6.42], [-3.781, 2.182, -5.904], [-2.519, 4.358, -5.903], [-1.258, 2.181, -5.904], [-0.004, -0.0, -5.902], [-5.036, -0.002, -5.903], [-6.3, 2.181, -5.907], [-2.517, -0.001, -4.36], [-7.556, -0.001, -4.362], [-1.259, 2.176, -4.363], [-3.776, 2.179, -4.364], [-5.036, 0.004, -4.362], [-6.294, 2.18, -4.365], [-3.777, 0.725, -3.855], [-5.033, 2.911, -3.852], [-1.259, 0.722, -3.854], [-2.518, 2.906, -3.849], [-6.296, 0.724, -3.854], [-7.555, 2.907, -3.85], [-3.777, 0.727, -2.313], [-5.036, 2.907, -2.313], [-1.259, 0.727, -2.313], [-2.518, 2.907, -2.313], [-6.294, 0.727, -2.313], [-7.553, 2.907, -2.313], [-2.518, 1.454, -1.799], [-3.777, 3.634, -1.799], [0.0, 1.454, -1.799], [-1.259, 3.634, -1.799], [-5.036, 1.454, -1.799], [-6.294, 3.634, -1.799], [-2.518, 1.454, -0.257], [-3.777, 3.634, -0.257], [0.0, 1.454, -0.257], [-1.259, 3.634, -0.257], [-5.036, 1.454, -0.257], [-6.294, 3.634, -0.257], [-1.259, 2.18, 0.257], [-2.518, 4.361, 0.257], [-6.294, 2.18, 0.257], [0.0, 4.361, 0.257], [-3.777, 2.18, 0.257], [-5.036, 4.361, 0.257], [-1.259, 2.18, 1.799], [-2.518, 4.361, 1.799], [-6.294, 2.18, 1.799], [0.0, 4.361, 1.799], [-3.777, 2.18, 1.799], [-5.036, 4.361, 1.799], [0.0, 2.907, 2.313], [-1.259, 0.727, 2.313], [-5.036, 2.907, 2.313], [-6.294, 0.727, 2.313], [-2.518, 2.907, 2.313], [-3.777, 0.727, 2.313], [0.001, 2.904, 3.855], [-1.258, 0.723, 3.851], [-5.036, 2.907, 3.853], [-6.296, 0.726, 3.851], [-2.518, 2.906, 3.854], [-3.777, 0.729, 3.85], [-5.037, 1.452, 4.366], [-7.554, 1.45, 4.368], [-2.516, 1.45, 4.367], [-3.777, 3.637, 4.367], [-6.294, 3.635, 4.367], [-1.258, 3.631, 4.37], [-0.001, 1.451, 5.908], [-5.036, 1.449, 5.91], [-6.296, 3.633, 5.91], [-2.517, 1.451, 5.908], [-3.775, 3.633, 5.911], [-1.258, 3.634, 5.912], [-7.554, 4.359, 6.419], [-3.776, 2.178, 6.42], [-6.296, 2.178, 6.426], [-1.26, 2.18, 6.418], [-2.518, 4.36, 6.42], [-5.035, -0.005, 6.422], [0.001, 4.358, 7.963], [-3.779, 2.179, 7.964], [-1.26, 2.183, 7.965], [-6.292, 2.177, 7.974], [-5.033, -0.005, 7.968], [-2.519, -0.0, 7.969], [-6.295, 0.722, 8.442], [-2.523, 2.906, 8.441], [-3.778, 0.729, 8.442], [0.0, 2.907, 8.442], [-1.257, 0.728, 8.444], [-5.033, 2.905, 8.442], [-2.535, 2.87, 9.553], [-6.307, 0.688, 9.553], [-3.796, 0.75, 9.553], [-1.222, 0.731, 9.555], [-4.992, 2.914, 9.553], [-0.032, 2.938, 9.553], [-2.508, 0.0, 11.83], [-6.284, 2.181, 11.83], [-3.766, 2.179, 12.839], [-7.542, -0.001, 12.839], [-5.024, -0.001, 13.707], [-1.247, 2.179, 13.707], [-6.285, 2.18, 14.676], [-2.508, -0.0, 14.676], [-7.543, -0.0, 15.662], [-3.766, 2.18, 15.662], [-1.251, 2.181, 16.616], [-5.027, 0.001, 16.616], [-6.285, 2.181, 17.58], [-2.508, 0.0, 17.58], [-7.546, 0.002, 18.545], [-3.769, 2.182, 18.545], [-5.027, 0.002, 19.498], [-1.25, 2.182, 19.498]]}, "structure_relaxed_in_r2scan": {"lattice_angstrom": [[0.0, 4.361, 0.0], [-7.553, 0.0, 0.0], [-2.489, -1.451, 36.061]], "species": ["Rh", "Rh", "Sc", "Sc", "Rh", "Rh", "Sc", "Sc", "H", "H", "H", "H", "H", "H", "C", "C", "C", "C", "C", "C", "C", "C", "C", "C", "C", "C", "C", "C", "C", "C", "C", "C", "C", "C", "C", "C", "C", "C", "C", "C", "C", "C", "C", "C", "C", "C", "C", "C", "C", "C", "C", "C", "C", "C", "C", "C", "C", "C", "C", "C", "C", "C", "C", "C", "C", "C", "C", "C", "C", "C", "C", "C", "C", "C", "C", "C", "C", "C", "C", "C", "C", "C", "C", "C", "C", "C", "C", "C", "C", "C", "C", "C", "C", "C", "C", "C", "C", "C", "C", "C", "C", "C", "C", "C", "C", "C", "C", "C", "C", "C", "C", "C", "C", "C", "C", "C", "C", "C", "C", "C", "C", "C", "H", "H", "H", "H", "H", "H", "Sc", "Sc", "Rh", "Rh", "Sc", "Sc", "Rh", "Rh", "Sc", "Sc", "Rh", "Rh", "Sc", "Sc", "Rh", "Rh", "Sc", "Sc"], "cartesian_positions_angstrom": [[-0.02, 1.448, -15.218], [-3.796, 3.628, -15.218], [-1.277, 3.628, -14.186], [-5.054, 1.448, -14.185], [-6.313, 3.629, -13.359], [-2.536, 1.448, -13.359], [-0.011, 1.448, -12.314], [-3.786, 3.628, -12.313], [-3.773, 0.736, -9.564], [-1.266, 0.714, -9.56], [-7.548, 2.926, -9.565], [-2.506, 2.893, -9.562], [-6.287, 0.72, -9.566], [-5.05, 2.916, -9.563], [-3.774, 0.725, -8.457], [-1.26, 0.727, -8.453], [-7.553, 2.907, -8.458], [-2.518, 2.906, -8.454], [-6.296, 0.725, -8.459], [-5.035, 2.907, -8.456], [-7.554, 1.454, -7.972], [-3.778, 3.634, -7.972], [-1.258, 3.635, -7.972], [-5.035, 1.452, -7.974], [-2.518, 1.453, -7.97], [-6.293, 3.633, -7.973], [-7.552, 1.452, -6.422], [-3.775, 3.633, -6.423], [-1.258, 3.633, -6.42], [-6.295, 3.634, -6.423], [-5.035, 1.453, -6.423], [-2.515, 1.454, -6.422], [-3.776, 2.18, -5.911], [-2.517, 4.36, -5.91], [-1.256, 2.18, -5.91], [-0.0, 0.001, -5.909], [-5.034, -0.001, -5.911], [-6.294, 2.18, -5.911], [-2.518, -0.001, -4.366], [-7.554, -0.001, -4.366], [-1.261, 2.18, -4.368], [-3.778, 2.18, -4.369], [-5.035, -0.0, -4.368], [-6.296, 2.18, -4.368], [-3.777, 0.727, -3.856], [-5.036, 2.908, -3.854], [-1.259, 0.726, -3.856], [-2.52, 2.907, -3.854], [-6.294, 0.725, -3.856], [-7.555, 2.906, -3.854], [-3.777, 0.727, -2.313], [-5.036, 2.907, -2.313], [-1.259, 0.727, -2.313], [-2.518, 2.907, -2.313], [-6.294, 0.727, -2.313], [-7.553, 2.907, -2.313], [-2.518, 1.454, -1.799], [-3.777, 3.634, -1.799], [0.0, 1.454, -1.799], [-1.259, 3.634, -1.799], [-5.036, 1.454, -1.799], [-6.294, 3.634, -1.799], [-2.518, 1.454, -0.257], [-3.777, 3.634, -0.257], [0.0, 1.454, -0.257], [-1.259, 3.634, -0.257], [-5.036, 1.454, -0.257], [-6.294, 3.634, -0.257], [-1.259, 2.18, 0.257], [-2.518, 4.361, 0.257], [-6.294, 2.18, 0.257], [0.0, 4.361, 0.257], [-3.777, 2.18, 0.257], [-5.036, 4.361, 0.257], [-1.259, 2.18, 1.799], [-2.518, 4.361, 1.799], [-6.294, 2.18, 1.799], [0.0, 4.361, 1.799], [-3.777, 2.18, 1.799], [-5.036, 4.361, 1.799], [0.0, 2.907, 2.313], [-1.259, 0.727, 2.313], [-5.036, 2.907, 2.313], [-6.294, 0.727, 2.313], [-2.518, 2.907, 2.313], [-3.777, 0.727, 2.313], [-0.0, 2.907, 3.855], [-1.259, 0.727, 3.855], [-5.035, 2.906, 3.854], [-6.294, 0.726, 3.855], [-2.518, 2.906, 3.854], [-3.777, 0.725, 3.855], [-5.035, 1.454, 4.369], [-7.553, 1.455, 4.367], [-2.518, 1.454, 4.369], [-3.776, 3.632, 4.366], [-6.294, 3.632, 4.364], [-1.259, 3.633, 4.364], [-0.0, 1.454, 5.909], [-5.036, 1.456, 5.911], [-6.293, 3.634, 5.907], [-2.517, 1.453, 5.911], [-3.777, 3.632, 5.909], [-1.259, 3.632, 5.907], [-7.554, 4.361, 6.418], [-3.775, 2.179, 6.422], [-6.296, 2.18, 6.422], [-1.259, 2.18, 6.421], [-2.518, 4.36, 6.42], [-5.035, 0.002, 6.42], [0.0, 4.362, 7.967], [-3.777, 2.179, 7.97], [-1.257, 2.177, 7.97], [-6.296, 2.183, 7.97], [-5.036, 0.0, 7.97], [-2.516, -0.003, 7.97], [-6.296, 0.729, 8.453], [-2.517, 2.905, 8.455], [-3.775, 0.725, 8.452], [-0.001, 2.91, 8.456], [-1.258, 0.724, 8.458], [-5.035, 2.908, 8.454], [-2.523, 2.891, 9.563], [-6.302, 0.713, 9.56], [-3.783, 0.735, 9.56], [-1.244, 0.725, 9.565], [-5.017, 2.911, 9.562], [-0.014, 2.923, 9.563], [-2.518, -0.002, 12.177], [-6.294, 2.178, 12.176], [-3.77, 2.178, 13.209], [-7.546, -0.002, 13.209], [-5.029, -0.002, 14.033], [-1.253, 2.178, 14.033], [-6.286, 2.178, 15.061], [-2.509, -0.002, 15.062], [-7.546, -0.002, 15.998], [-3.769, 2.178, 15.998], [-1.25, 2.178, 16.989], [-5.026, -0.003, 16.989], [-6.286, 2.178, 17.952], [-2.509, -0.003, 17.952], [-7.544, -0.003, 18.913], [-3.768, 2.177, 18.913], [-5.026, -0.003, 19.906], [-1.249, 2.177, 19.907]]}}, {"contact_face": "(100)", "contact_strains_percent": [-0.2, -3.9], "area_angstrom2": 49.4, "formula": "C180H18Rh20Sc23", "electron_barrier_eV": 3.43, "hole_barrier_eV": 1.87, "interface_energy_J_per_m2": 0.91, "rough_electron_barriers_at_the_semiconductors_upper_and_lower_faces_from_the_field_in_its_middle_eV": [3.37, 3.49], "k_mesh": [6, 2, 1], "largest_force_eV_per_angstrom": 0.109, "relaxation_settled": true, "thickest_mixed_layer_angstrom": 0.0, "contact_atoms": 43, "contact_atoms_over_3.6_angstrom_from_the_semiconductors": 43, "structure_from_the_learned_potential": {"lattice_angstrom": [[0.0, 4.361, 0.0], [-11.33, -2.18, 0.0], [4.832, 0.215, 38.993]], "species": ["Sc", "Sc", "Sc", "Sc", "Sc", "Rh", "Rh", "Rh", "Rh", "Rh", "Sc", "Sc", "Sc", "Sc", "H", "H", "H", "H", "H", "H", "H", "H", "H", "C", "C", "C", "C", "C", "C", "C", "C", "C", "C", "C", "C", "C", "C", "C", "C", "C", "C", "C", "C", "C", "C", "C", "C", "C", "C", "C", "C", "C", "C", "C", "C", "C", "C", "C", "C", "C", "C", "C", "C", "C", "C", "C", "C", "C", "C", "C", "C", "C", "C", "C", "C", "C", "C", "C", "C", "C", "C", "C", "C", "C", "C", "C", "C", "C", "C", "C", "C", "C", "C", "C", "C", "C", "C", "C", "C", "C", "C", "C", "C", "C", "C", "C", "C", "C", "C", "C", "C", "C", "C", "C", "C", "C", "C", "C", "C", "C", "C", "C", "C", "C", "C", "C", "C", "C", "C", "C", "C", "C", "C", "C", "C", "C", "C", "C", "C", "C", "C", "C", "C", "C", "C", "C", "C", "C", "C", "C", "C", "C", "C", "C", "C", "C", "C", "C", "C", "C", "C", "C", "C", "C", "C", "C", "C", "C", "C", "C", "C", "C", "C", "C", "C", "C", "C", "C", "C", "C", "C", "C", "C", "C", "C", "C", "C", "C", "C", "C", "C", "C", "C", "C", "C", "C", "C", "C", "C", "C", "C", "C", "C", "H", "H", "H", "H", "H", "H", "H", "H", "H", "Sc", "Sc", "Sc", "Sc", "Rh", "Rh", "Rh", "Rh", "Rh", "Sc", "Sc", "Sc", "Sc", "Sc", "Rh", "Rh", "Rh", "Rh", "Rh", "Sc", "Sc", "Sc", "Sc", "Sc", "Rh", "Rh", "Rh", "Rh", "Rh"], "cartesian_positions_angstrom": [[-0.68, 3.781, -17.285], [-5.239, -0.578, -17.283], [-7.497, 1.603, -17.245], [-9.751, -0.578, -17.244], [-2.959, 1.601, -17.252], [-2.962, 3.781, -15.715], [-0.689, 1.598, -15.56], [-5.23, 1.602, -15.552], [-7.47, -0.578, -15.448], [-9.787, 1.599, -15.443], [-4.863, -0.573, -14.096], [-1.062, 3.778, -14.096], [-9.866, -0.582, -14.034], [-7.385, 1.604, -14.033], [-3.768, 2.183, -11.614], [-1.258, 2.163, -11.615], [-2.528, 0.001, -11.614], [-6.276, 2.188, -11.613], [-8.819, 2.182, -11.609], [-11.313, 2.181, -11.613], [-10.071, 0.028, -11.606], [-7.556, -0.008, -11.606], [-5.039, 0.024, -11.612], [-3.775, 2.184, -10.503], [-1.257, 2.182, -10.502], [-2.517, -0.001, -10.499], [-7.554, 0.003, -10.491], [-6.294, 2.185, -10.492], [-8.81, 2.184, -10.489], [-11.33, -2.177, -10.492], [-10.068, 0.004, -10.487], [-5.034, 0.006, -10.494], [-2.515, 2.908, -10.024], [-1.26, 0.73, -10.025], [-3.773, 0.731, -10.026], [-5.032, 2.912, -10.023], [-11.331, 0.73, -10.02], [-10.069, -1.451, -10.021], [-7.552, -1.45, -10.018], [-6.295, 0.731, -10.02], [-8.81, 0.732, -10.017], [-2.518, 2.905, -8.474], [-1.258, 0.724, -8.474], [-3.774, 0.728, -8.475], [-5.029, 2.908, -8.472], [-11.334, 0.728, -8.469], [-7.554, -1.45, -8.468], [-10.076, -1.454, -8.469], [-6.294, 0.726, -8.471], [-8.813, 0.726, -8.468], [-3.773, -0.725, -7.956], [-11.333, -0.725, -7.955], [-2.514, 1.453, -7.957], [-1.262, 3.634, -7.955], [-6.29, -0.729, -7.956], [-10.074, 1.453, -7.955], [-5.035, 1.453, -7.96], [-7.553, 1.455, -7.958], [-8.817, -0.728, -7.956], [-10.071, 1.456, -6.414], [-2.518, 1.454, -6.416], [-3.775, -0.725, -6.416], [-11.33, -0.723, -6.414], [-6.293, -0.724, -6.414], [-1.259, 3.635, -6.414], [-7.551, 1.457, -6.418], [-8.811, -0.725, -6.416], [-5.032, 1.456, -6.419], [-10.069, 0.001, -5.906], [-7.553, 0.004, -5.906], [-11.33, -2.177, -5.906], [-3.775, 2.183, -5.904], [-5.033, 0.003, -5.907], [-8.81, 2.183, -5.907], [-1.26, 2.181, -5.906], [-2.517, 0.002, -5.906], [-6.291, 2.181, -5.906], [-7.553, 0.002, -4.367], [-8.814, 2.179, -4.367], [-10.071, 0.003, -4.367], [0.001, -0.001, -4.366], [-6.296, 2.184, -4.366], [-3.774, 2.18, -4.363], [-1.26, 2.179, -4.366], [-5.037, 0.0, -4.367], [-2.518, 0.002, -4.365], [-5.034, 2.907, -3.852], [-2.516, 2.908, -3.851], [-3.778, 0.726, -3.85], [-0.002, 2.907, -3.852], [-1.257, 0.726, -3.851], [-8.812, 0.727, -3.85], [-10.071, -1.451, -3.853], [-6.294, 0.73, -3.852], [-7.557, -1.452, -3.851], [-5.036, 2.907, -2.313], [-2.518, 2.907, -2.313], [-3.777, 0.727, -2.313], [0.0, 2.907, -2.313], [-1.259, 0.727, -2.313], [-8.812, 0.727, -2.313], [-10.071, -1.454, -2.313], [-6.294, 0.727, -2.313], [-7.553, -1.454, -2.313], [-3.777, -0.727, -1.799], [-1.259, 3.634, -1.799], [-2.518, 1.454, -1.799], [-10.071, 1.454, -1.799], [0.0, 1.454, -1.799], [-7.553, 1.454, -1.799], [-8.812, -0.727, -1.799], [-5.036, 1.454, -1.799], [-6.294, -0.727, -1.799], [-3.777, -0.727, -0.257], [-1.259, 3.634, -0.257], [-2.518, 1.454, -0.257], [-10.071, 1.454, -0.257], [0.0, 1.454, -0.257], [-7.553, 1.454, -0.257], [-8.812, -0.727, -0.257], [-5.036, 1.454, -0.257], [-6.294, -0.727, -0.257], [-2.518, 0.0, 0.257], [0.0, 4.361, 0.257], [-1.259, 2.18, 0.257], [-8.812, 2.18, 0.257], [-10.071, 0.0, 0.257], [-6.294, 2.18, 0.257], [-7.553, 0.0, 0.257], [-3.777, 2.18, 0.257], [-5.036, 0.0, 0.257], [-2.518, 0.0, 1.799], [0.0, 4.361, 1.799], [-1.259, 2.18, 1.799], [-8.812, 2.18, 1.799], [-10.071, 0.0, 1.799], [-6.294, 2.18, 1.799], [-7.553, 0.0, 1.799], [-3.777, 2.18, 1.799], [-5.036, 0.0, 1.799], [-1.259, 0.727, 2.313], [-10.071, -1.454, 2.313], [0.0, 2.907, 2.313], [-7.553, -1.454, 2.313], [-8.812, 0.727, 2.313], [-5.036, 2.907, 2.313], [-6.294, 0.727, 2.313], [-2.518, 2.907, 2.313], [-3.777, 0.727, 2.313], [-1.255, 0.726, 3.852], [-10.068, -1.452, 3.851], [0.006, 2.906, 3.852], [-7.55, -1.453, 3.853], [-8.808, 0.73, 3.851], [-5.032, 2.909, 3.853], [-6.29, 0.727, 3.852], [-2.511, 2.907, 3.852], [-3.772, 0.728, 3.851], [-1.252, 3.633, 4.365], [-10.067, 1.455, 4.366], [-11.327, -0.728, 4.368], [-8.81, -0.725, 4.362], [-2.513, 1.454, 4.366], [-7.549, 1.454, 4.364], [-5.031, 1.454, 4.363], [-6.292, -0.726, 4.364], [-3.771, 3.635, 4.361], [-1.25, 3.634, 5.907], [-8.804, -0.728, 5.904], [-10.066, 1.452, 5.908], [-11.322, -0.728, 5.91], [-7.548, 1.454, 5.905], [-6.289, -0.732, 5.905], [-2.512, 1.452, 5.907], [-5.025, 1.453, 5.905], [-3.769, 3.634, 5.903], [-2.51, -0.002, 6.416], [-7.546, -0.002, 6.414], [-10.063, -0.002, 6.418], [-1.252, 2.178, 6.417], [-8.808, 2.18, 6.417], [-6.286, 2.176, 6.413], [0.009, 4.36, 6.42], [-3.769, 2.183, 6.414], [-5.03, -0.002, 6.412], [-2.512, 0.003, 7.966], [-1.252, 2.181, 7.968], [-8.806, 2.183, 7.966], [-10.064, 0.005, 7.969], [-7.543, 0.002, 7.964], [-6.284, 2.182, 7.961], [-5.023, -0.001, 7.965], [-3.766, 2.181, 7.964], [0.013, 0.002, 7.969], [0.006, 2.91, 8.443], [-5.025, 2.906, 8.434], [-2.511, 2.909, 8.442], [-1.25, 0.725, 8.439], [-6.283, 0.728, 8.434], [-7.544, -1.454, 8.44], [-3.769, 0.73, 8.439], [-8.802, 0.729, 8.443], [-10.061, -1.448, 8.445], [0.005, 2.886, 9.559], [-5.022, 2.883, 9.552], [-2.51, 2.935, 9.56], [-8.808, 0.734, 9.557], [-7.537, -1.436, 9.556], [-1.261, 0.735, 9.562], [-10.05, -1.448, 9.559], [-6.286, 0.726, 9.557], [-3.768, 0.729, 9.563], [-2.546, 1.808, 11.947], [-5.027, -0.372, 11.948], [-0.02, 4.001, 12.006], [-7.554, 1.8, 12.008], [-2.634, -0.368, 13.358], [-4.947, 1.81, 13.359], [-7.181, -0.372, 13.471], [-0.398, 1.814, 13.473], [-9.455, 1.81, 13.621], [-9.453, -0.368, 15.162], [-4.916, -0.369, 15.156], [-2.663, 1.813, 15.155], [-0.405, 3.994, 15.195], [-7.174, 1.811, 15.195], [-4.916, 1.813, 16.8], [-2.666, -0.367, 16.8], [-9.456, 1.813, 16.824], [-7.18, -0.368, 16.814], [-0.401, 1.813, 16.813], [-4.92, -0.367, 18.453], [-2.66, 1.814, 18.453], [-9.456, -0.367, 18.453], [-7.186, 1.813, 18.453], [-0.396, 3.994, 18.453], [-4.916, 1.815, 20.107], [-2.667, -0.365, 20.106], [-9.457, 1.814, 20.082], [-7.18, -0.366, 20.092], [-0.403, 1.815, 20.093]]}, "structure_relaxed_in_r2scan": {"lattice_angstrom": [[0.0, 4.361, 0.0], [-11.33, -2.18, 0.0], [4.821, 0.233, 40.397]], "species": ["Sc", "Sc", "Sc", "Sc", "Sc", "Rh", "Rh", "Rh", "Rh", "Rh", "Sc", "Sc", "Sc", "Sc", "H", "H", "H", "H", "H", "H", "H", "H", "H", "C", "C", "C", "C", "C", "C", "C", "C", "C", "C", "C", "C", "C", "C", "C", "C", "C", "C", "C", "C", "C", "C", "C", "C", "C", "C", "C", "C", "C", "C", "C", "C", "C", "C", "C", "C", "C", "C", "C", "C", "C", "C", "C", "C", "C", "C", "C", "C", "C", "C", "C", "C", "C", "C", "C", "C", "C", "C", "C", "C", "C", "C", "C", "C", "C", "C", "C", "C", "C", "C", "C", "C", "C", "C", "C", "C", "C", "C", "C", "C", "C", "C", "C", "C", "C", "C", "C", "C", "C", "C", "C", "C", "C", "C", "C", "C", "C", "C", "C", "C", "C", "C", "C", "C", "C", "C", "C", "C", "C", "C", "C", "C", "C", "C", "C", "C", "C", "C", "C", "C", "C", "C", "C", "C", "C", "C", "C", "C", "C", "C", "C", "C", "C", "C", "C", "C", "C", "C", "C", "C", "C", "C", "C", "C", "C", "C", "C", "C", "C", "C", "C", "C", "C", "C", "C", "C", "C", "C", "C", "C", "C", "C", "C", "C", "C", "C", "C", "C", "C", "C", "C", "C", "C", "C", "C", "C", "C", "C", "C", "C", "H", "H", "H", "H", "H", "H", "H", "H", "H", "Sc", "Sc", "Sc", "Sc", "Rh", "Rh", "Rh", "Rh", "Rh", "Sc", "Sc", "Sc", "Sc", "Sc", "Rh", "Rh", "Rh", "Rh", "Rh", "Sc", "Sc", "Sc", "Sc", "Sc", "Rh", "Rh", "Rh", "Rh", "Rh"], "cartesian_positions_angstrom": [[-0.671, 3.754, -18.062], [-5.213, -0.608, -18.06], [-7.476, 1.573, -18.031], [-9.74, -0.607, -18.028], [-2.942, 1.573, -17.993], [-2.942, 3.753, -16.473], [-0.65, 1.574, -16.361], [-5.229, 1.571, -16.36], [-7.451, -0.606, -16.271], [-9.763, 1.573, -16.266], [-4.88, -0.608, -14.879], [-0.999, 3.755, -14.884], [-9.816, -0.608, -14.827], [-7.39, 1.576, -14.838], [-3.777, 2.18, -11.621], [-1.261, 2.178, -11.622], [-2.52, 0.0, -11.62], [-6.299, 2.182, -11.621], [-8.812, 2.18, -11.62], [-11.328, 2.182, -11.623], [-10.067, 0.006, -11.622], [-7.554, -0.003, -11.619], [-5.041, 0.003, -11.623], [-3.778, 2.182, -10.516], [-1.261, 2.182, -10.516], [-2.519, 0.001, -10.514], [-7.556, 0.001, -10.513], [-6.298, 2.181, -10.514], [-8.814, 2.182, -10.514], [-11.332, -2.178, -10.515], [-10.072, 0.002, -10.514], [-5.038, 0.001, -10.515], [-2.519, 2.909, -10.03], [-1.26, 0.729, -10.03], [-3.778, 0.728, -10.031], [-5.038, 2.908, -10.031], [-11.332, 0.729, -10.029], [-10.072, -1.452, -10.028], [-7.556, -1.453, -10.027], [-6.297, 0.728, -10.029], [-8.813, 0.729, -10.028], [-2.519, 2.908, -8.479], [-1.261, 0.727, -8.48], [-3.777, 0.728, -8.48], [-5.037, 2.907, -8.48], [-11.33, 0.728, -8.479], [-7.554, -1.453, -8.478], [-10.074, -1.452, -8.478], [-6.297, 0.729, -8.479], [-8.815, 0.727, -8.478], [-3.778, -0.726, -7.968], [-11.333, -0.725, -7.968], [-2.518, 1.455, -7.968], [-1.26, 3.635, -7.968], [-6.295, -0.726, -7.966], [-10.073, 1.455, -7.966], [-5.037, 1.454, -7.966], [-7.556, 1.454, -7.965], [-8.814, -0.726, -7.967], [-10.073, 1.455, -6.425], [-2.52, 1.454, -6.425], [-3.777, -0.726, -6.424], [-11.331, -0.725, -6.426], [-6.296, -0.726, -6.423], [-1.259, 3.634, -6.426], [-7.554, 1.454, -6.423], [-8.813, -0.727, -6.424], [-5.037, 1.454, -6.423], [-10.072, 0.002, -5.912], [-7.555, 0.001, -5.91], [-11.331, -2.179, -5.913], [-3.778, 2.181, -5.91], [-5.036, 0.0, -5.911], [-8.814, 2.18, -5.911], [-1.26, 2.181, -5.913], [-2.517, 0.001, -5.912], [-6.296, 2.181, -5.909], [-7.553, -0.0, -4.368], [-8.812, 2.181, -4.369], [-10.071, 0.0, -4.369], [-0.0, 0.002, -4.37], [-6.296, 2.181, -4.368], [-3.779, 2.181, -4.368], [-1.26, 2.181, -4.37], [-5.036, -0.0, -4.368], [-2.519, -0.0, -4.369], [-5.037, 2.908, -3.854], [-2.519, 2.907, -3.855], [-3.778, 0.727, -3.855], [-0.001, 2.908, -3.856], [-1.26, 0.727, -3.856], [-8.812, 0.727, -3.855], [-10.071, -1.453, -3.855], [-6.294, 0.727, -3.855], [-7.554, -1.453, -3.854], [-5.036, 2.907, -2.313], [-2.518, 2.907, -2.313], [-3.777, 0.727, -2.313], [0.0, 2.907, -2.313], [-1.259, 0.727, -2.313], [-8.812, 0.727, -2.313], [-10.071, -1.454, -2.313], [-6.294, 0.727, -2.313], [-7.553, -1.454, -2.313], [-3.777, -0.727, -1.799], [-1.259, 3.634, -1.799], [-2.518, 1.454, -1.799], [-10.071, 1.454, -1.799], [0.0, 1.454, -1.799], [-7.553, 1.454, -1.799], [-8.812, -0.727, -1.799], [-5.036, 1.454, -1.799], [-6.294, -0.727, -1.799], [-3.777, -0.727, -0.257], [-1.259, 3.634, -0.257], [-2.518, 1.454, -0.257], [-10.071, 1.454, -0.257], [0.0, 1.454, -0.257], [-7.553, 1.454, -0.257], [-8.812, -0.727, -0.257], [-5.036, 1.454, -0.257], [-6.294, -0.727, -0.257], [-2.518, 0.0, 0.257], [0.0, 4.361, 0.257], [-1.259, 2.18, 0.257], [-8.812, 2.18, 0.257], [-10.071, 0.0, 0.257], [-6.294, 2.18, 0.257], [-7.553, 0.0, 0.257], [-3.777, 2.18, 0.257], [-5.036, 0.0, 0.257], [-2.518, 0.0, 1.799], [0.0, 4.361, 1.799], [-1.259, 2.18, 1.799], [-8.812, 2.18, 1.799], [-10.071, 0.0, 1.799], [-6.294, 2.18, 1.799], [-7.553, 0.0, 1.799], [-3.777, 2.18, 1.799], [-5.036, 0.0, 1.799], [-1.259, 0.727, 2.313], [-10.071, -1.454, 2.313], [0.0, 2.907, 2.313], [-7.553, -1.454, 2.313], [-8.812, 0.727, 2.313], [-5.036, 2.907, 2.313], [-6.294, 0.727, 2.313], [-2.518, 2.907, 2.313], [-3.777, 0.727, 2.313], [-1.259, 0.727, 3.855], [-10.07, -1.452, 3.855], [0.0, 2.908, 3.854], [-7.553, -1.454, 3.855], [-8.811, 0.728, 3.854], [-5.035, 2.908, 3.854], [-6.294, 0.728, 3.855], [-2.517, 2.908, 3.854], [-3.777, 0.728, 3.854], [-1.258, 3.634, 4.368], [-10.07, 1.454, 4.368], [-11.33, -0.726, 4.369], [-8.812, -0.726, 4.368], [-2.517, 1.455, 4.368], [-7.553, 1.454, 4.368], [-5.036, 1.454, 4.367], [-6.295, -0.726, 4.368], [-3.776, 3.635, 4.367], [-1.26, 3.635, 5.911], [-8.812, -0.726, 5.912], [-10.069, 1.455, 5.912], [-11.328, -0.728, 5.913], [-7.552, 1.453, 5.911], [-6.292, -0.726, 5.912], [-2.516, 1.456, 5.911], [-5.036, 1.455, 5.909], [-3.776, 3.634, 5.91], [-2.518, 0.001, 6.423], [-7.552, -0.001, 6.424], [-10.071, 0.002, 6.426], [-1.256, 2.182, 6.424], [-8.81, 2.182, 6.425], [-6.294, 2.181, 6.424], [0.0, 4.359, 6.425], [-3.777, 2.18, 6.423], [-5.033, 0.002, 6.422], [-2.517, 0.002, 7.973], [-1.258, 2.181, 7.975], [-8.812, 2.181, 7.976], [-10.07, 0.0, 7.977], [-7.552, 0.001, 7.976], [-6.293, 2.181, 7.974], [-5.034, 0.0, 7.973], [-3.775, 2.181, 7.973], [0.002, 0.001, 7.975], [0.0, 2.909, 8.459], [-5.034, 2.908, 8.459], [-2.517, 2.908, 8.459], [-1.258, 0.727, 8.459], [-6.292, 0.727, 8.459], [-7.552, -1.453, 8.459], [-3.776, 0.728, 8.457], [-8.811, 0.729, 8.46], [-10.07, -1.453, 8.461], [-0.002, 2.899, 9.567], [-5.033, 2.904, 9.567], [-2.52, 2.916, 9.568], [-8.812, 0.729, 9.567], [-7.546, -1.446, 9.568], [-1.259, 0.726, 9.568], [-10.069, -1.455, 9.567], [-6.288, 0.726, 9.567], [-3.775, 0.728, 9.565], [-2.573, 1.811, 12.582], [-4.998, -0.376, 12.586], [-0.061, 3.987, 12.625], [-7.51, 1.81, 12.626], [-2.63, -0.371, 14.008], [-4.943, 1.807, 14.011], [-7.162, -0.371, 14.101], [-0.412, 1.806, 14.1], [-9.451, 1.807, 14.208], [-9.452, -0.374, 15.722], [-4.92, -0.373, 15.767], [-2.654, 1.807, 15.765], [-0.391, 3.987, 15.798], [-7.183, 1.808, 15.798], [-4.916, 1.806, 17.406], [-2.657, -0.373, 17.406], [-9.452, 1.807, 17.426], [-7.182, -0.374, 17.42], [-0.392, 1.807, 17.419], [-4.919, -0.375, 19.064], [-2.655, 1.807, 19.063], [-9.452, -0.374, 19.063], [-7.188, 1.806, 19.065], [-0.385, 3.987, 19.065], [-4.916, 1.805, 20.718], [-2.658, -0.373, 20.718], [-9.451, 1.806, 20.702], [-7.181, -0.375, 20.708], [-0.392, 1.807, 20.708]]}}], "notes_on_the_results": {"notes": ["the search could add or remove atoms at the chemical potentials given, as if from a reservoir, and the interface energy includes what that gained; had the two crystals been their only source, with pure elements left over, the same cells would give 1.01 J/m², or less if those elements reacted in turn"]}, "run_times": ["structure search with the learned potential PET-MAD, 4 runs (146 to 268 atoms): 1,336 to 2,262 s each on 16 vCPUs (AMD EPYC).", "r²SCAN relaxation in our DFT code, 4 runs (146 to 268 atoms): 339 to 1,463 s each on 16 vCPUs (AMD EPYC, Intel Xeon).", "r²SCAN single point in our DFT code, 4 runs (146 to 268 atoms): 194 to 565 s each on 16 vCPUs (AMD EPYC)."]}